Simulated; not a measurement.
{"formula": "LaInS3", "space_group": "Pnma", "property": "band gap", "method": {"name": "HSE06, without phonons or spin–orbit coupling, but for the values that name the coupling", "program": "dft", "known_error": "In our tests on 150 semiconductors to which it gave 1 to 4 eV, HSE06 missed the measured gap by 0.3 eV on average, and was up to about 1 eV too narrow in ionic ones."}, "notes": ["HSE06's band edges were sought on its k-mesh, at points where the ground state's bands lie at or near their edges, and where its own levels pointed to a narrower gap. So a place that symmetry doesn't fix is usually taken from those bands, and is only rough.", "Coordinates of k are in the reciprocal axes of the conventional cell."], "structure": {"cell": {"a": 8.061, "b": 4.034, "c": 13.656}, "sites": [["La", "4c", 0.0942, 0.25, 0.1692], ["In", "4c", 0.3387, 0.25, 0.9414], ["S", "4c", 0.1824, 0.25, 0.783], ["S", "4c", 0.3491, 0.25, 0.5118], ["S", "4c", 0.4756, 0.25, 0.1151]], "relaxed_in": "r²SCAN", "starting_structure": "a calculated one from the Open Quantum Materials Database"}, "values": {"band_gap_eV": 1.79, "gap_type": "indirect", "valence_top_at": "near k = (0, 0.2, 0)", "conduction_bottom_at": "near k = (0.33, 0, 0)", "least_direct_gap_eV": 2.01, "least_direct_gap_at": "near k = (0.33, 0, 0)", "band_gap_with_spin_orbit_eV": 1.79}, "ground_state": {"method": "r²SCAN", "program": "dft", "energy_above_hull_meV_per_atom": 20, "band_gap_eV": 1.34, "magnetic_order": "none"}, "notes_on_the_results": {"notes": ["Spin–orbit coupling doesn't change the gap in r²SCAN on this structure, and so is taken not to change HSE06's."]}, "run_times": {"this_property": ["HSE06 single point with band energies (20 atoms, 32 k-points, bands at 4 k-points): 36 s on 32 vCPUs (AMD EPYC).", "r²SCAN+SOC single point with band energies (20 atoms, 24 k-points, with a search for the band edges over many further k-points): 38 s on 16 vCPUs (AMD EPYC).", "Together these used 29 vCPU-minutes.", "Of these, the runs added for a study of the band edges with spin–orbit coupling (methods run: r²SCAN+SOC) used 10 vCPU-minutes.", "A calculation may also rest on runs that weren't added for it."]}}